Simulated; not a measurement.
{"formula": "ScTi", "space_group": "Pbcm", "property": "electric field gradients and quadrupole couplings", "method": {"name": "r²SCAN", "program": "dft", "known_error": "In our tests on 74 crystals, none a known magnet or with a U, 83 quadrupole couplings lay typically 10% from the measured ones, but small ones can be far off, and in four salts with nearly degenerate d orbitals Fe's Mössbauer splittings were mostly 1.6 to 3 times too large."}, "notes": ["The gradients are for atoms at rest. Vzz is the tensor's principal value of largest size. A coupling is the size of eQVzz/h, for the isotope's tabulated quadrupole moment Q (Stone, IAEA, INDC(NDS)-0833, 2021).", "The gradients are those of the magnetic state, whose order, uneven filling of the orbitals or slight distortion can give a site a gradient or an asymmetry that the structure's symmetry forbids. Where it makes a site's atoms differ, the largest is given. An NQR line leaves out the hyperfine field of that order, which would split it.", "The remaining notes are on the crystal's structure and ground state.", "r²SCAN can give a metal moments that are too large, or that the real one lacks, and can choose the wrong order."], "caution": "Some of these results are doubtful; see the notes after them.", "structure": {"cell": {"a": 7.242, "b": 4.931, "c": 4.812}, "sites": [["Sc", "4d", 0.1646, 0.0177, 0.25], ["Ti", "4d", 0.4129, 0.5616, 0.25]], "relaxed_in": "r²SCAN", "starting_structure": "a calculated one from the Open Quantum Materials Database"}, "values": {"sites": {"Sc": {"Vzz_1e21_V_per_m2": -2.1, "asymmetry": 0.4, "Vzz_axis": "along a (towards a neighbouring Ti)", "isotope": "45Sc", "quadrupole_coupling_size_MHz": 11.2, "highest_NQR_line_MHz": 2.35}, "Ti": {"Vzz_1e21_V_per_m2": 3.22, "asymmetry": 0.31, "isotope": "49Ti", "quadrupole_coupling_size_MHz": 19.2, "highest_NQR_line_MHz": 4.08}}}, "ground_state": {"method": "r²SCAN", "program": "dft", "energy_above_hull_meV_per_atom": 46, "magnetic_order": "antiferromagnetic"}, "notes_on_the_results": {"notes": ["At Ti, a coarser mesh of k-points may change the gradient by up to a quarter, or by 0.04 × 10²¹ V/m² where it is small."]}, "run_times": {"this_property": ["r²SCAN single point with electric field gradients, 2 runs (8 atoms, spin-polarised): 82 s (1,080 k-points) and 2.1 min (2,340 k-points) on 16 vCPUs (AMD EPYC)."]}}